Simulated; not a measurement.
{"material": "amorphous SiO₂/largely crystalline HfO₂ with an oxide layer of 50% B and 50% Bi", "family": "dipole layers between amorphous silica and largely crystalline hafnia", "design": {"dopant": "Bi", "codopant": "B", "share": 50}, "added_cations_1e14_per_cm2": {"B": 3.63, "Bi": 3.63}, "method": "Learned potentials made this structure. NEP89 quenched the two films, and PET-MAD relaxed them, and then, with every mass set to 25 u, melted the middle of the stack at 5000 K, held it at 3200 K for 4.5 ps, cooled it to 1400 K in 9 ps and then to 100 K, and relaxed it. r²SCAN at 500 eV (PAW, Γ point, dipole correction) then relaxed it for up to 12 steps, towards 0.12 eV/Å. Atoms tagged 0 stayed where the potentials put them, and those tagged 2 moved as one body. The undoped stacks' and crystalline oxides' values were calculated beforehand in the DFT code, with the same PAW files. A threshold shift is the vacuum step of a blank, which is the same stack with a layer of HfO₂, less this stack's.", "check_against_measurements": "This method missed its check: for six elements, differences between mean shifts were 0.32 V off, where 0.25 was allowed and predicting no change gives 0.44. That supports a large change's direction, and not its size. The other quantities are unchecked. No measured shift was compared for B. No measured shift was compared for Bi.", "limits": "There is no silicon channel, gate metal or fixed charge, and the layer was put at the interface by hand. The potentials have no explicit long-range electrostatics. PET-MAD's energies favour large dipoles more than r²SCAN's do, so it probably exaggerates differences between layers. The slab's free faces can set its gap. The melt's height is fixed by an assumed volume for each oxide, which the added thickness mostly repeats.", "note": "This is one small glass. Its step scatters from glass to glass by 0.6 to 1.2 V, depending on the layer, so only the mean of many is a prediction. A state's shares are as the DFT code divides it among the atoms, and another division would give other shares.", "zero_of_the_shifts": "The blank only adds HfO₂ to HfO₂, which should shift nothing, yet its vacuum step lies 0.26 ± 0.05 V from that of the stack with no layer, for an unknown cause. So the zero of these shifts is unsure by about that much, and those from the blank were mostly more negative than the measured ones.", "threshold_shift_of_all_cells_V": {"mean": -0.601, "standard_error": 0.066, "cells": 128, "mean_from_the_stack_with_no_layer": -0.336}, "r2SCAN": {"vacuum_step_hafnia_less_silica_eV": -0.874, "slab_gap_eV": 3.218, "highest_filled_state_shares": {"O": 0.88, "Si": 0.01, "Hf": 0.01, "Bi": 0.08, "B": 0.02}, "lowest_empty_state_shares": {"O": 0.41, "Si": 0.04, "Hf": 0.0, "Bi": 0.54, "B": 0.01}, "threshold_shift_V": -0.766, "largest_force_left_eV_per_angstrom": 0.054, "dopants": {"B": {"effective_coordination_number": 2.95, "oxygen_bond_angstrom": 1.373, "share_of_its_oxygens_on_Si": 0.27, "share_of_its_oxygens_on_Hf": 0.55}, "Bi": {"effective_coordination_number": 3.56, "oxygen_bond_angstrom": 2.201, "share_of_its_oxygens_on_Si": 0.25, "share_of_its_oxygens_on_Hf": 0.69}}, "Si_O_Si_bridges": 45, "oxygens_on_one_Si": 6, "O_O_bonds": 0}, "HSE06_on_that_structure": {"vacuum_step_hafnia_less_silica_eV": -0.965, "slab_gap_eV": 4.167}, "structure_from_the_learned_potentials": {"cell_angstrom": [10.5, 10.5, 29.0], "elements": "O O Si O Si O Si O O O O Si O Si O O Si O O O O O O Si O O O O Si O O O Si Si Si O O Si O O Si O Si O O Si Si O O Si O Si Si O Si Si O O O O O O O O O O O Si O O Si Si O O Hf Hf O O O Hf Hf O O O O Hf Hf O Hf O Hf Hf O O O O O O O Hf Hf O O O O O O O O O Hf Hf O O O Hf Hf O O Hf O Hf O O O O Hf O Hf Hf O Hf Hf O O O O O Hf O Hf O O O O O O Bi O B O O Bi O O B Bi O B O B O Bi O", "tags": "00001100111011010101000000110000100001011011001110101111010001100100101011122122111212212221211121221111211112211212122221222111222112221212122111111111111111111111", "positions_angstrom": [[2.664, 7.051, 7.434], [5.564, 3.476, 7.906], [6.219, 0.589, 6.936], [2.446, 10.055, 8.846], [4.441, 4.278, 11.788], [8.03, 10.187, 10.294], [6.163, 3.412, 6.405], [1.375, 8.033, 5.401], [5.397, 8.819, 14.371], [6.762, 6.846, 10.046], [9.785, 8.621, 11.663], [8.824, 4.387, 7.223], [5.344, 5.618, 11.797], [5.716, 1.549, 12.061], [7.292, 1.156, 8.048], [0.599, 6.115, 11.726], [5.41, 6.345, 5.912], [4.122, 7.015, 9.824], [6.736, 7.254, 5.602], [0.164, 10.346, 9.929], [0.376, 8.959, 7.653], [8.032, 5.595, 7.903], [9.531, 3.603, 8.463], [0.558, 3.048, 8.485], [3.46, 4.846, 8.484], [6.916, 9.828, 6.201], [5.026, 2.956, 12.584], [5.861, 1.241, 10.434], [0.179, 8.973, 6.054], [4.008, 6.889, 5.218], [3.392, 2.081, 8.506], [5.607, 4.732, 5.588], [1.441, 5.094, 12.72], [7.649, 8.38, 6.393], [3.836, 6.4, 8.361], [9.908, 4.815, 6.083], [5.872, 1.86, 5.939], [9.493, 10.089, 11.006], [5.21, 6.528, 7.51], [1.183, 7.968, 9.963], [8.5, 2.183, 11.845], [7.77, 8.082, 8.004], [5.381, 6.961, 10.866], [9.34, 6.798, 9.831], [9.162, 8.438, 5.756], [3.307, 0.58, 7.883], [7.965, 6.809, 8.974], [9.69, 0.975, 11.991], [0.848, 3.594, 12.832], [0.934, 4.253, 5.977], [2.993, 4.82, 12.274], [4.21, 3.451, 8.769], [7.304, 1.046, 9.669], [4.895, 0.314, 12.656], [1.059, 9.3, 9.053], [4.697, 9.23, 12.981], [0.987, 2.714, 5.356], [4.436, 3.576, 10.345], [1.383, 4.032, 7.506], [1.86, 5.415, 5.344], [4.829, 0.07, 7.632], [1.055, 2.936, 9.997], [8.224, 2.234, 10.254], [2.594, 0.757, 6.428], [7.766, 3.491, 6.424], [7.757, 5.322, 13.716], [0.278, 0.039, 5.548], [2.464, 6.873, 5.814], [5.254, 8.295, 11.769], [0.528, 1.597, 7.737], [10.479, 7.321, 10.849], [1.073, 1.298, 6.207], [1.987, 7.22, 16.943], [4.207, 3.96, 15.889], [8.746, 4.871, 19.703], [2.424, 8.617, 23.362], [0.954, 8.62, 21.968], [7.743, 4.873, 16.677], [8.925, 8.628, 21.761], [2.426, 1.615, 23.361], [9.061, 8.398, 19.527], [2.223, 9.708, 18.559], [9.997, 4.971, 18.107], [1.279, 10.368, 23.782], [0.408, 7.966, 14.866], [2.425, 5.113, 23.359], [10.342, 3.366, 22.246], [2.459, 4.628, 18.43], [7.679, 5.119, 23.346], [3.723, 6.866, 23.732], [5.088, 6.868, 22.256], [1.045, 6.308, 18.484], [3.722, 10.366, 23.737], [9.835, 10.313, 20.001], [10.39, 8.07, 18.06], [8.673, 3.709, 12.253], [8.925, 1.618, 21.764], [7.741, 6.601, 19.578], [0.957, 5.116, 21.963], [5.086, 10.367, 22.258], [3.96, 5.227, 19.643], [4.897, 10.39, 20.082], [2.557, 6.916, 19.684], [8.533, 8.305, 14.984], [3.671, 8.621, 21.776], [1.003, 3.676, 16.032], [10.237, 6.703, 20.143], [7.566, 3.219, 19.579], [9.026, 3.452, 14.544], [6.2, 8.618, 21.962], [5.089, 3.366, 22.255], [7.898, 6.414, 15.325], [10.147, 3.329, 20.168], [6.203, 1.616, 21.969], [6.191, 6.939, 16.243], [10.344, 6.868, 22.244], [3.625, 8.757, 19.567], [8.976, 6.871, 23.714], [6.532, 10.365, 23.78], [7.678, 8.619, 23.347], [8.928, 5.119, 21.761], [5.921, 3.729, 16.813], [1.278, 3.368, 23.782], [8.974, 10.37, 23.724], [3.675, 1.614, 21.775], [5.404, 5.236, 18.227], [9.603, 3.749, 16.41], [10.105, 9.866, 15.939], [7.68, 1.616, 23.352], [10.34, 10.37, 22.249], [3.723, 3.363, 23.731], [6.252, 7.19, 18.304], [9.116, 1.688, 19.566], [6.203, 5.119, 21.961], [6.533, 3.371, 23.777], [1.281, 6.865, 23.777], [5.031, 7.04, 20.074], [8.973, 3.369, 23.717], [1.3, 9.091, 16.933], [3.674, 5.113, 21.775], [5.76, 1.709, 19.58], [0.956, 1.618, 21.967], [6.534, 6.869, 23.775], [7.61, 8.691, 18.201], [1.402, 5.924, 14.129], [7.238, 1.534, 12.638], [2.67, 9.606, 15.465], [4.147, 7.658, 15.679], [4.834, 3.44, 20.214], [0.423, 6.563, 14.845], [7.079, 2.294, 16.076], [4.584, 8.34, 17.799], [7.912, 0.505, 16.702], [9.478, 1.953, 17.53], [9.921, 5.918, 15.51], [8.484, 4.163, 13.548], [1.523, 1.884, 11.867], [5.078, 2.244, 17.876], [9.774, 8.744, 15.224], [1.733, 0.528, 13.752], [2.438, 9.962, 14.106], [3.078, 9.093, 13.181], [2.668, 2.977, 16.962], [7.402, 0.78, 18.859]]}, "structure_after_r2SCAN": {"cell_angstrom": [10.5, 10.5, 29.0], "elements": "O O Si O Si O Si O O O O Si O Si O O Si O O O O O O Si O O O O Si O O O Si Si Si O O Si O O Si O Si O O Si Si O O Si O Si Si O Si Si O O O O O O O O O O O Si O O Si Si O O Hf Hf O O O Hf Hf O O O O Hf Hf O Hf O Hf Hf O O O O O O O Hf Hf O O O O O O O O O Hf Hf O O O Hf Hf O O Hf O Hf O O O O Hf O Hf Hf O Hf Hf O O O O O Hf O Hf O O O O O O Bi O B O O Bi O O B Bi O B O B O Bi O", "tags": "00001100111011010101000000110000100001011011001110101111010001100100101011122122111212212221211121221111211112211212122221222111222112221212122111111111111111111111", "positions_angstrom": [[2.664, 7.051, 7.434], [5.564, 3.476, 7.906], [6.219, 0.589, 6.936], [2.446, 10.055, 8.846], [4.441, 4.267, 11.776], [8.039, 10.171, 10.3], [6.163, 3.412, 6.405], [1.375, 8.033, 5.401], [5.392, 8.794, 14.39], [6.755, 6.83, 10.039], [9.804, 8.618, 11.667], [8.824, 4.387, 7.223], [5.327, 5.618, 11.797], [5.752, 1.558, 12.066], [7.292, 1.156, 8.048], [0.584, 6.086, 11.712], [5.41, 6.345, 5.912], [4.122, 7.02, 9.822], [6.736, 7.254, 5.602], [0.164, 10.336, 9.921], [0.376, 8.959, 7.653], [8.032, 5.595, 7.903], [9.531, 3.603, 8.463], [0.558, 3.048, 8.485], [3.46, 4.846, 8.484], [6.916, 9.828, 6.201], [5.012, 2.943, 12.577], [5.884, 1.239, 10.44], [0.179, 8.973, 6.054], [4.008, 6.889, 5.218], [3.392, 2.081, 8.506], [5.607, 4.732, 5.588], [1.429, 5.04, 12.68], [7.649, 8.38, 6.393], [3.836, 6.4, 8.361], [9.908, 4.815, 6.083], [5.872, 1.86, 5.939], [9.503, 10.081, 11.006], [5.21, 6.528, 7.51], [1.187, 7.956, 9.96], [8.554, 2.215, 11.796], [7.77, 8.082, 8.004], [5.381, 6.962, 10.869], [9.336, 6.811, 9.828], [9.162, 8.438, 5.756], [3.307, 0.58, 7.883], [7.962, 6.807, 8.974], [9.717, 0.98, 11.97], [0.863, 3.533, 12.789], [0.934, 4.253, 5.977], [2.98, 4.792, 12.225], [4.21, 3.451, 8.769], [7.317, 1.028, 9.666], [4.995, 0.309, 12.702], [1.062, 9.292, 9.054], [4.724, 9.23, 12.993], [0.987, 2.714, 5.356], [4.47, 3.572, 10.334], [1.383, 4.032, 7.506], [1.86, 5.415, 5.344], [4.829, 0.07, 7.632], [1.069, 2.926, 9.989], [8.26, 2.209, 10.212], [2.594, 0.757, 6.428], [7.766, 3.491, 6.424], [7.813, 5.371, 13.573], [0.278, 0.039, 5.548], [2.464, 6.873, 5.814], [5.275, 8.296, 11.773], [0.528, 1.597, 7.737], [10.481, 7.31, 10.85], [1.073, 1.298, 6.207], [1.994, 7.004, 16.827], [4.284, 3.664, 15.772], [8.758, 4.565, 19.609], [2.417, 8.298, 23.269], [0.946, 8.301, 21.875], [7.743, 4.759, 16.652], [8.917, 8.309, 21.668], [2.418, 1.296, 23.268], [9.065, 8.083, 19.444], [2.233, 9.428, 18.519], [9.997, 4.648, 18.006], [1.271, 10.049, 23.689], [0.401, 7.868, 14.831], [2.418, 4.794, 23.266], [10.334, 3.047, 22.153], [2.47, 4.335, 18.276], [7.671, 4.799, 23.253], [3.716, 6.546, 23.638], [5.08, 6.548, 22.163], [1.036, 6.022, 18.335], [3.714, 10.047, 23.644], [9.861, 9.983, 19.932], [10.392, 7.798, 17.97], [8.75, 3.758, 12.118], [8.917, 1.298, 21.671], [7.736, 6.3, 19.502], [0.949, 4.796, 21.87], [5.078, 10.048, 22.165], [3.936, 4.912, 19.549], [4.901, 10.077, 19.983], [2.544, 6.598, 19.551], [8.519, 8.189, 14.932], [3.663, 8.302, 21.683], [0.909, 3.347, 15.959], [10.242, 6.384, 20.026], [7.582, 2.922, 19.438], [9.027, 3.482, 14.413], [6.193, 8.299, 21.869], [5.082, 3.047, 22.162], [7.934, 6.286, 15.282], [10.15, 3.034, 20.086], [6.195, 1.296, 21.876], [6.155, 6.711, 16.127], [10.336, 6.548, 22.151], [3.623, 8.452, 19.497], [8.968, 6.551, 23.621], [6.525, 10.046, 23.687], [7.67, 8.299, 23.254], [8.921, 4.8, 21.668], [5.975, 3.497, 16.756], [1.27, 3.048, 23.689], [8.966, 10.051, 23.631], [3.667, 1.295, 21.682], [5.388, 4.937, 18.125], [9.475, 3.427, 16.351], [10.066, 9.724, 15.946], [7.672, 1.297, 23.258], [10.332, 10.051, 22.156], [3.715, 3.044, 23.638], [6.264, 6.876, 18.217], [9.165, 1.366, 19.5], [6.195, 4.799, 21.868], [6.526, 3.052, 23.684], [1.273, 6.545, 23.684], [5.022, 6.717, 19.969], [8.966, 3.05, 23.624], [1.294, 8.874, 16.888], [3.667, 4.794, 21.682], [5.77, 1.394, 19.474], [0.949, 1.299, 21.874], [6.527, 6.55, 23.682], [7.635, 8.371, 18.086], [1.402, 5.825, 14.107], [7.283, 1.622, 12.616], [2.613, 9.527, 15.439], [4.172, 7.522, 15.616], [4.828, 3.118, 20.091], [0.431, 6.457, 14.84], [7.499, 2.26, 16.164], [4.611, 8.08, 17.732], [7.958, 0.24, 16.685], [9.586, 1.565, 17.51], [9.947, 5.827, 15.53], [8.536, 4.212, 13.412], [1.548, 1.829, 11.851], [5.226, 1.894, 17.698], [9.758, 8.62, 15.188], [1.763, 0.552, 13.772], [2.443, 9.954, 14.101], [3.101, 9.137, 13.139], [2.651, 2.712, 16.782], [7.442, 0.446, 18.838]]}, "run_times": ["melt and quench of 2 cells with the learned potential PET-MAD, 64 runs (164 atoms): 2,165 to 8,249 s each on 4 vCPUs (AMD EPYC, Intel Xeon).", "r²SCAN relaxation, 128 runs (164 atoms): 113 to 926 s each on 16 vCPUs (AMD EPYC, Intel Xeon).", "HSE06 single point, 4 runs (164 atoms): 850 to 1,168 s each on 16 vCPUs (Intel Xeon)."]}